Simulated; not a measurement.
{"material": "amorphous B₀.₆Al₀.₄O₁.₅ on InP", "family": "amorphous insulators on silicon, germanium and other cubic channels", "design": {"channel": "InP", "host": "B", "guest": "Al", "share": 0.4, "nitrogen": 0}, "what": "one periodic stack of amorphous B₀.₆Al₀.₄O₁.₅ and InP(001), with two interfaces", "formula": "Al28In48B42O117P40", "method": "A stack is periodic, with two abrupt interfaces on InP(001), and has no native oxide, interlayer, hydrogen or fixed charge. Both of the channel's faces end in In. The insulator has just enough extra anions to take the electrons of the faces' cut bonds. The insulator was melted and quenched between the faces by the learned potential PET-MAD, with every mass set to 25 u, under restraints that keep the channel whole, its back bonds free of anions, the anions apart and the film unpolarised. Then r²SCAN relaxed it for up to about eight steps at one k-point, with the channel's inner planes held, and lined up the two sides by the potentials at their atoms. The insulator's edges are medians over 6 cells of the glass alone, which PET-MAD quenched and r²SCAN relaxed. They are from PBE0 with 1/ε∞ of exact exchange, in one snapshot of PET-MAD's zero-point and 300 K vibrations. The channel's edges are HSE06's at r²SCAN's lattice, with the valence edge raised as spin–orbit coupling raises r²SCAN's. The code is our DFT code, but for the channel's lattice and spin–orbit shift and the glass's ε∞, which are VASP's.", "check_against_measurements": {"summary": "This method failed its check, against internal photoemission from one group on 12 channels and photoemission from seven groups on silicon. Between channels, a change in the insulator's conduction edge over the channel's valence edge was 0.68 eV off (root mean square), where 0.5 was allowed and predicting no change gives 0.70. A change of insulator was 0.69 eV off for electrons, against 0.64, and 0.87 for holes, against 0.92. Without silica, both were about twice as far off as predicting no change. Against internal photoemission, the conduction edges of insulators other than silica lay 0.5 eV too low on silicon, on average, and 0.5 eV too high on germanium. Barriers for holes were 0.7 eV too high on average, and Al₂O₃'s and HfO₂'s on silicon 0.9 to 2.3 eV too high. Nine of the alloy channels weren't compared, SiGe among them. The channel's gap, which the barrier for electrons subtracts, is unchecked, as are the density, the permittivity and the bonds.", "properties": {}}, "caveats": ["The potential feels no long-range field, and it sets where the ions near the interface end up, and so the interface's dipole. Melting eight pairs again in r²SCAN moved their mean barriers by up to 0.7 eV, and the standard errors leave that out.", "A stack has a gap if r²SCAN gives it over 0.3 eV at its one k-point. The others are averaged in, and the mean is unsound if they are the majority.", "By our own rule, a cell is partly crystallised if its cations' strongest Bragg peak is over half a perfect crystal's. Glassy ones have 0.15 to 0.4 of it, and some lie between.", "The hybrid's gaps of these glasses can miss those of real films by about 2 eV either way. Silica's is 9.9 eV against a measured 8.9 (Afanas'ev and Stesmans, 2000)."], "this_stack": {"electron_barrier_ev": 4.934, "hole_barrier_ev": 2.557, "r2scan_gap_at_one_k_point_ev": 1.809}, "mean_of_all_stacks": {"electron_barrier_ev": 4.409, "hole_barrier_ev": 3.082, "percent_with_a_gap": 100.0}, "partly_crystallised": false, "strongest_bragg_peak_of_the_cations": 0.12, "mean_atom_of_the_channel_faces": {"bonds_to_insulator_anions": 2.812, "bonds_to_insulator_cations": 0.312, "bonds_along_the_face": 0.0, "share_with_under_four_bonds": 0.0}, "largest_force_left_ev_angstrom": 0.063, "quench_ps": 14.4, "structure_from_learned_potential": {"lattice_angstrom": [[11.81, 0.0, 0.0], [0.0, 11.81, 0.0], [0.0, 0.0, 33.128]], "sites_fractional": [["In", 0.9898, 0.9881, 0.4426], ["In", 0.2331, 0.2406, 0.4393], ["In", 0.9794, 0.5146, 0.4507], ["In", 0.2205, 0.7241, 0.4321], ["In", 0.539, 0.9771, 0.454], ["In", 0.752, 0.2446, 0.448], ["In", 0.5332, 0.5134, 0.439], ["In", 0.7477, 0.7477, 0.4497], ["P", 0.1144, 0.3868, 0.4038], ["P", 0.3851, 0.1141, 0.4083], ["P", 0.1206, 0.8772, 0.3972], ["P", 0.379, 0.6169, 0.3993], ["P", 0.6278, 0.3618, 0.3985], ["P", 0.8705, 0.1214, 0.4007], ["P", 0.627, 0.8641, 0.3986], ["P", 0.8728, 0.6326, 0.3998], ["In", 0.9977, 0.2508, 0.3579], ["In", 0.2573, 0.0058, 0.3576], ["In", 0.9955, 0.748, 0.3544], ["In", 0.2462, 0.4941, 0.3558], ["In", 0.4939, 0.2426, 0.3575], ["In", 0.747, 0.9981, 0.3561], ["In", 0.4973, 0.7487, 0.3547], ["In", 0.7521, 0.4981, 0.3572], ["P", 0.125, 0.125, 0.3119], ["P", 0.375, 0.375, 0.3119], ["P", 0.125, 0.625, 0.3119], ["P", 0.375, 0.875, 0.3119], ["P", 0.625, 0.125, 0.3119], ["P", 0.875, 0.375, 0.3119], ["P", 0.625, 0.625, 0.3119], ["P", 0.875, 0.875, 0.3119], ["In", 0.0, 0.0, 0.2674], ["In", 0.25, 0.25, 0.2674], ["In", 0.0, 0.5, 0.2674], ["In", 0.25, 0.75, 0.2674], ["In", 0.5, 0.0, 0.2674], ["In", 0.75, 0.25, 0.2674], ["In", 0.5, 0.5, 0.2674], ["In", 0.75, 0.75, 0.2674], ["P", 0.125, 0.375, 0.2228], ["P", 0.375, 0.125, 0.2228], ["P", 0.125, 0.875, 0.2228], ["P", 0.375, 0.625, 0.2228], ["P", 0.625, 0.375, 0.2228], ["P", 0.875, 0.125, 0.2228], ["P", 0.625, 0.875, 0.2228], ["P", 0.875, 0.625, 0.2228], ["In", 0.0, 0.25, 0.1782], ["In", 0.25, 0.0, 0.1782], ["In", 0.0, 0.75, 0.1782], ["In", 0.25, 0.5, 0.1782], ["In", 0.5, 0.25, 0.1782], ["In", 0.75, 0.0, 0.1782], ["In", 0.5, 0.75, 0.1782], ["In", 0.75, 0.5, 0.1782], ["P", 0.125, 0.125, 0.1337], ["P", 0.375, 0.375, 0.1337], ["P", 0.125, 0.625, 0.1337], ["P", 0.375, 0.875, 0.1337], ["P", 0.625, 0.125, 0.1337], ["P", 0.875, 0.375, 0.1337], ["P", 0.625, 0.625, 0.1337], ["P", 0.875, 0.875, 0.1337], ["In", 0.9941, 0.0056, 0.0885], ["In", 0.2436, 0.2567, 0.09], ["In", 0.9989, 0.5023, 0.0877], ["In", 0.2501, 0.7476, 0.0909], ["In", 0.5065, 0.9944, 0.0893], ["In", 0.7573, 0.2461, 0.0898], ["In", 0.5017, 0.501, 0.0925], ["In", 0.7459, 0.7535, 0.088], ["P", 0.1373, 0.3891, 0.0424], ["P", 0.3763, 0.1288, 0.0504], ["P", 0.1165, 0.8664, 0.0468], ["P", 0.3902, 0.6361, 0.0501], ["P", 0.6368, 0.3853, 0.0502], ["P", 0.8854, 0.1393, 0.0404], ["P", 0.6216, 0.8733, 0.0404], ["P", 0.877, 0.6342, 0.0439], ["In", 0.0231, 0.2708, 0.9929], ["In", 0.2464, 0.9987, 0.0128], ["In", 0.9991, 0.7603, 0.994], ["In", 0.294, 0.5075, 0.0013], ["In", 0.5101, 0.2557, 0.0128], ["In", 0.7512, 0.0092, 0.0011], ["In", 0.478, 0.755, 0.9909], ["In", 0.7398, 0.5201, 0.0018], ["O", 0.3991, 0.3729, 0.9794], ["B", 0.5877, 0.0989, 0.946], ["B", 0.1159, 0.8658, 0.9122], ["O", 0.2841, 0.5444, 0.5106], ["O", 0.5475, 0.3777, 0.8536], ["O", 0.703, 0.0367, 0.6187], ["O", 0.7231, 0.8458, 0.6378], ["Al", 0.8796, 0.2788, 0.5458], ["O", 0.4391, 0.5467, 0.857], ["Al", 0.166, 0.3004, 0.5453], ["B", 0.5142, 0.4034, 0.5155], ["O", 0.9842, 0.1326, 0.8817], ["O", 0.1127, 0.2445, 0.719], ["O", 0.4161, 0.9558, 0.908], ["O", 0.4661, 0.8836, 0.5056], ["Al", 0.8607, 0.6743, 0.8859], ["B", 0.1398, 0.3572, 0.6251], ["B", 0.7875, 0.334, 0.6903], ["O", 0.5474, 0.9107, 0.6086], ["O", 0.8905, 0.8905, 0.9726], ["O", 0.8335, 0.4232, 0.5432], ["O", 0.3529, 0.305, 0.6953], ["O", 0.2501, 0.9699, 0.5236], ["O", 0.0316, 0.9409, 0.9216], ["O", 0.1852, 0.7861, 0.806], ["O", 0.89, 0.3446, 0.8622], ["O", 0.8644, 0.9298, 0.7], ["O", 0.1734, 0.4318, 0.6536], ["B", 0.4985, 0.1042, 0.8045], ["O", 0.2525, 0.2714, 0.7698], ["O", 0.9787, 0.6104, 0.7451], ["O", 0.3648, 0.1129, 0.7054], ["B", 0.4962, 0.4021, 0.592], ["B", 0.3782, 0.0026, 0.6922], ["O", 0.9432, 0.9559, 0.6062], ["Al", 0.8384, 0.0486, 0.5915], ["O", 0.3195, 0.1787, 0.6387], ["B", 0.6814, 0.3488, 0.9347], ["Al", 0.7604, 0.8237, 0.6883], ["O", 0.0393, 0.774, 0.6125], ["O", 0.5324, 0.0002, 0.7906], ["O", 0.2239, 0.6492, 0.8829], ["O", 0.6979, 0.2765, 0.9046], ["O", 0.9261, 0.2496, 0.9367], ["B", 0.8523, 0.2588, 0.8318], ["O", 0.1924, 0.0361, 0.8047], ["O", 0.1094, 0.4092, 0.7606], ["B", 0.6661, 0.7737, 0.8596], ["O", 0.4215, 0.9218, 0.7147], ["B", 0.937, 0.9576, 0.9434], ["O", 0.1373, 0.5991, 0.8143], ["O", 0.1941, 0.2386, 0.9285], ["B", 0.9033, 0.4596, 0.8495], ["O", 0.7838, 0.9938, 0.5437], ["B", 0.3158, 0.4402, 0.5004], ["Al", 0.6284, 0.2573, 0.8571], ["O", 0.9917, 0.7286, 0.8756], ["O", 0.668, 0.593, 0.4681], ["B", 0.3229, 0.0683, 0.6266], ["Al", 0.5121, 0.8182, 0.7319], ["Al", 0.6985, 0.1089, 0.5243], ["B", 0.4296, 0.6561, 0.6733], ["O", 0.6793, 0.8815, 0.8809], ["O", 0.1101, 0.1322, 0.4597], ["O", 0.4219, 0.454, 0.7533], ["O", 0.3623, 0.6517, 0.96], ["O", 0.7341, 0.2867, 0.7226], ["O", 0.0121, 0.43, 0.9499], ["Al", 0.2282, 0.2775, 0.8788], ["O", 0.6217, 0.1421, 0.9829], ["O", 0.1321, 0.1293, 0.9837], ["B", 0.6397, 0.8946, 0.9178], ["O", 0.9718, 0.555, 0.5688], ["O", 0.7437, 0.2476, 0.8247], ["O", 0.5097, 0.1465, 0.9224], ["O", 0.3842, 0.936, 0.8323], ["O", 0.5472, 0.5918, 0.7814], ["O", 0.1699, 0.6804, 0.5471], ["B", 0.6757, 0.703, 0.9473], ["Al", 0.2374, 0.6732, 0.9339], ["O", 0.4635, 0.3922, 0.5514], ["B", 0.653, 0.3315, 0.6325], ["B", 0.1529, 0.3097, 0.7486], ["O", 0.2307, 0.6462, 0.7496], ["B", 0.2093, 0.64, 0.505], ["O", 0.2776, 0.0545, 0.9468], ["O", 0.2477, 0.3448, 0.5016], ["O", 0.9401, 0.1977, 0.817], ["O", 0.6315, 0.2152, 0.6349], ["O", 0.432, 0.4247, 0.911], ["Al", 0.296, 0.4913, 0.6346], ["B", 0.4633, 0.9125, 0.8032], ["O", 0.8853, 0.5202, 0.8849], ["B", 0.4688, 0.3894, 0.9464], ["O", 0.4743, 0.8085, 0.785], ["O", 0.344, 0.9815, 0.6524], ["O", 0.8355, 0.404, 0.459], ["O", 0.7982, 0.2112, 0.5081], ["O", 0.8586, 0.19, 0.586], ["B", 0.0224, 0.1842, 0.8462], ["Al", 0.0688, 0.1306, 0.5097], ["O", 0.9307, 0.4919, 0.8135], ["O", 0.7714, 0.4129, 0.9495], ["O", 0.5593, 0.7428, 0.8535], ["O", 0.7208, 0.3818, 0.6594], ["O", 0.1221, 0.623, 0.4748], ["B", 0.2268, 0.6761, 0.79], ["O", 0.8487, 0.7019, 0.6951], ["O", 0.4178, 0.4244, 0.6189], ["O", 0.0247, 0.2686, 0.5277], ["B", 0.8972, 0.5217, 0.5412], ["O", 0.1883, 0.3781, 0.5868], ["O", 0.6081, 0.8014, 0.942], ["O", 0.622, 0.4043, 0.5034], ["Al", 0.8842, 0.9079, 0.5187], ["O", 0.6281, 0.4333, 0.7517], ["O", 0.9434, 0.8094, 0.5541], ["Al", 0.7508, 0.4826, 0.4938], ["O", 0.631, 0.1067, 0.477], ["O", 0.2772, 0.7407, 0.4915], ["B", 0.3432, 0.203, 0.679], ["O", 0.5814, 0.3677, 0.9552], ["O", 0.4288, 0.4234, 0.4846], ["B", 0.0504, 0.5387, 0.9555], ["O", 0.6253, 0.6342, 0.9759], ["O", 0.1533, 0.7961, 0.9431], ["B", 0.9312, 0.1481, 0.917], ["Al", 0.8953, 0.3911, 0.918], ["Al", 0.3978, 0.2809, 0.7463], ["O", 0.3304, 0.6443, 0.8108], ["O", 0.7602, 0.7157, 0.8508], ["O", 0.6498, 0.8275, 0.7196], ["Al", 0.2613, 0.1625, 0.8087], ["B", 0.5352, 0.4919, 0.7634], ["O", 0.5439, 0.2537, 0.7422], ["O", 0.3736, 0.9048, 0.9771], ["O", 0.6457, 0.9962, 0.9391], ["B", 0.2531, 0.0518, 0.5521], ["O", 0.9903, 0.0096, 0.5088], ["Al", 0.0317, 0.6864, 0.57], ["O", 0.4104, 0.1643, 0.7899], ["O", 0.8823, 0.0597, 0.9384], ["O", 0.5438, 0.1338, 0.8435], ["B", 0.6322, 0.322, 0.7383], ["Al", 0.0154, 0.2524, 0.68], ["O", 0.654, 0.8387, 0.4945], ["B", 0.9744, 0.8531, 0.5943], ["Al", 0.4845, 0.781, 0.5967], ["Al", 0.48, 0.6682, 0.8185], ["O", 0.4533, 0.6868, 0.7131], ["O", 0.9773, 0.625, 0.9563], ["O", 0.3509, 0.5677, 0.6772], ["B", 0.6531, 0.9235, 0.6222], ["O", 0.3102, 0.0381, 0.5867], ["O", 0.3388, 0.7765, 0.5713], ["B", 0.2014, 0.1449, 0.9505], ["O", 0.2444, 0.4124, 0.863], ["O", 0.6086, 0.3909, 0.6008], ["O", 0.1279, 0.2243, 0.8424], ["B", 0.3605, 0.967, 0.9422], ["O", 0.9575, 0.1098, 0.6788], ["O", 0.5542, 0.7491, 0.5506], ["Al", 0.1188, 0.7208, 0.8514], ["O", 0.4715, 0.6984, 0.6394], ["O", 0.267, 0.6107, 0.6046], ["O", 0.7752, 0.6854, 0.9305], ["O", 0.1888, 0.1483, 0.5433], ["Al", 0.045, 0.522, 0.7814], ["O", 0.1679, 0.8696, 0.8751], ["O", 0.8994, 0.3375, 0.6873], ["Al", 0.2341, 0.9154, 0.8273], ["Al", 0.2838, 0.546, 0.8498], ["Al", 0.4351, 0.0838, 0.8798], ["B", 0.912, 0.0199, 0.6895], ["B", 0.2627, 0.6863, 0.5769], ["B", 0.9132, 0.655, 0.7201], ["B", 0.6421, 0.1389, 0.6049], ["Al", 0.3295, 0.8477, 0.523], ["O", 0.1657, 0.5588, 0.96], ["B", 0.4785, 0.4487, 0.8727], ["O", 0.0706, 0.2691, 0.6314], ["O", 0.8728, 0.5808, 0.5057], ["O", 0.6152, 0.1465, 0.5658], ["O", 0.8768, 0.86, 0.4689], ["Al", 0.3494, 0.5763, 0.7319], ["O", 0.3239, 0.1707, 0.8625], ["B", 0.5637, 0.817, 0.5184]]}, "structure_after_r2scan": {"lattice_angstrom": [[11.81, 0.0, 0.0], [0.0, 11.81, 0.0], [0.0, 0.0, 33.128]], "sites_fractional": [["In", 0.9881, 0.9857, 0.4431], ["In", 0.2331, 0.2385, 0.4404], ["In", 0.9784, 0.5127, 0.4505], ["In", 0.2199, 0.7224, 0.4329], ["In", 0.5391, 0.9727, 0.456], ["In", 0.7505, 0.2435, 0.4484], ["In", 0.5295, 0.5124, 0.439], ["In", 0.7464, 0.7455, 0.4509], ["P", 0.1155, 0.3852, 0.4044], ["P", 0.3851, 0.1128, 0.4095], ["P", 0.1213, 0.8767, 0.398], ["P", 0.3782, 0.618, 0.3991], ["P", 0.6261, 0.3612, 0.3989], ["P", 0.8701, 0.1206, 0.4011], ["P", 0.6269, 0.8634, 0.3993], ["P", 0.8726, 0.6325, 0.4002], ["In", 0.9978, 0.25, 0.3583], ["In", 0.2575, 0.0059, 0.358], ["In", 0.996, 0.7481, 0.3548], ["In", 0.2458, 0.4936, 0.3559], ["In", 0.4926, 0.2415, 0.3578], ["In", 0.7464, 0.9976, 0.3565], ["In", 0.4978, 0.7493, 0.3548], ["In", 0.7516, 0.4976, 0.3578], ["P", 0.125, 0.125, 0.3119], ["P", 0.375, 0.375, 0.3119], ["P", 0.125, 0.625, 0.3119], ["P", 0.375, 0.875, 0.3119], ["P", 0.625, 0.125, 0.3119], ["P", 0.875, 0.375, 0.3119], ["P", 0.625, 0.625, 0.3119], ["P", 0.875, 0.875, 0.3119], ["In", 0.0, 0.0, 0.2674], ["In", 0.25, 0.25, 0.2674], ["In", 0.0, 0.5, 0.2674], ["In", 0.25, 0.75, 0.2674], ["In", 0.5, 0.0, 0.2674], ["In", 0.75, 0.25, 0.2674], ["In", 0.5, 0.5, 0.2674], ["In", 0.75, 0.75, 0.2674], ["P", 0.125, 0.375, 0.2228], ["P", 0.375, 0.125, 0.2228], ["P", 0.125, 0.875, 0.2228], ["P", 0.375, 0.625, 0.2228], ["P", 0.625, 0.375, 0.2228], ["P", 0.875, 0.125, 0.2228], ["P", 0.625, 0.875, 0.2228], ["P", 0.875, 0.625, 0.2228], ["In", 0.0, 0.25, 0.1782], ["In", 0.25, 0.0, 0.1782], ["In", 0.0, 0.75, 0.1782], ["In", 0.25, 0.5, 0.1782], ["In", 0.5, 0.25, 0.1782], ["In", 0.75, 0.0, 0.1782], ["In", 0.5, 0.75, 0.1782], ["In", 0.75, 0.5, 0.1782], ["P", 0.125, 0.125, 0.1337], ["P", 0.375, 0.375, 0.1337], ["P", 0.125, 0.625, 0.1337], ["P", 0.375, 0.875, 0.1337], ["P", 0.625, 0.125, 0.1337], ["P", 0.875, 0.375, 0.1337], ["P", 0.625, 0.625, 0.1337], ["P", 0.875, 0.875, 0.1337], ["In", 0.9938, 0.0056, 0.0876], ["In", 0.2442, 0.2557, 0.0896], ["In", 0.0005, 0.5011, 0.0872], ["In", 0.2499, 0.7476, 0.0905], ["In", 0.5074, 0.9936, 0.0887], ["In", 0.7567, 0.2462, 0.0891], ["In", 0.5026, 0.5, 0.0917], ["In", 0.7455, 0.753, 0.087], ["P", 0.1378, 0.3871, 0.0413], ["P", 0.3763, 0.1272, 0.0495], ["P", 0.1152, 0.8644, 0.0457], ["P", 0.389, 0.6343, 0.0492], ["P", 0.6351, 0.3827, 0.048], ["P", 0.8825, 0.1387, 0.0388], ["P", 0.621, 0.8728, 0.0388], ["P", 0.8753, 0.6296, 0.0425], ["In", 0.02, 0.2681, 0.992], ["In", 0.2464, 0.9966, 0.012], ["In", 0.9956, 0.7578, 0.9932], ["In", 0.2947, 0.5035, 0.9997], ["In", 0.5078, 0.2531, 0.0101], ["In", 0.7487, 0.0097, 0.9981], ["In", 0.4773, 0.751, 0.9898], ["In", 0.7393, 0.5147, 0.9987], ["O", 0.3945, 0.3653, 0.9759], ["B", 0.5861, 0.0956, 0.9421], ["B", 0.1187, 0.8674, 0.9127], ["O", 0.2782, 0.5413, 0.5127], ["O", 0.5321, 0.3711, 0.8445], ["O", 0.6965, 0.0365, 0.619], ["O", 0.7171, 0.8478, 0.6408], ["Al", 0.8774, 0.2786, 0.5467], ["O", 0.4308, 0.5401, 0.8594], ["Al", 0.1652, 0.2958, 0.5471], ["B", 0.5115, 0.4036, 0.5157], ["O", 0.9762, 0.1286, 0.8788], ["O", 0.1082, 0.2424, 0.7248], ["O", 0.4103, 0.952, 0.9065], ["O", 0.4634, 0.8813, 0.5075], ["Al", 0.859, 0.6725, 0.8844], ["B", 0.1419, 0.3411, 0.6295], ["B", 0.7862, 0.3315, 0.6898], ["O", 0.5415, 0.9079, 0.6105], ["O", 0.8904, 0.8899, 0.9714], ["O", 0.8315, 0.4228, 0.543], ["O", 0.3738, 0.2748, 0.7], ["O", 0.2448, 0.964, 0.5234], ["O", 0.0362, 0.9443, 0.9225], ["O", 0.19, 0.7855, 0.8067], ["O", 0.8868, 0.3432, 0.8602], ["O", 0.856, 0.9258, 0.7049], ["O", 0.178, 0.4161, 0.6576], ["B", 0.4959, 0.0988, 0.7992], ["O", 0.2535, 0.2782, 0.7727], ["O", 0.9755, 0.6112, 0.7433], ["O", 0.3916, 0.0776, 0.7021], ["B", 0.4935, 0.4025, 0.5925], ["B", 0.3787, 0.9712, 0.6862], ["O", 0.9372, 0.9551, 0.6083], ["Al", 0.8338, 0.048, 0.593], ["O", 0.3436, 0.165, 0.6397], ["B", 0.6743, 0.3526, 0.9295], ["Al", 0.7544, 0.8204, 0.6907], ["O", 0.037, 0.7741, 0.6135], ["O", 0.5272, 0.9932, 0.7852], ["O", 0.2176, 0.6475, 0.8824], ["O", 0.6847, 0.2833, 0.8983], ["O", 0.9247, 0.2478, 0.9341], ["B", 0.8503, 0.2591, 0.829], ["O", 0.1885, 0.0309, 0.8031], ["O", 0.1224, 0.4226, 0.7572], ["B", 0.6612, 0.768, 0.8585], ["O", 0.4109, 0.8792, 0.7056], ["B", 0.9383, 0.9578, 0.9428], ["O", 0.1317, 0.6017, 0.8137], ["O", 0.1913, 0.233, 0.9266], ["B", 0.9038, 0.4572, 0.8471], ["O", 0.7815, 0.9942, 0.5446], ["B", 0.3128, 0.4386, 0.502], ["Al", 0.6215, 0.2565, 0.8499], ["O", 0.9868, 0.7337, 0.8737], ["O", 0.6651, 0.5905, 0.4676], ["B", 0.3298, 0.059, 0.6243], ["Al", 0.5078, 0.7997, 0.732], ["Al", 0.6974, 0.1095, 0.525], ["B", 0.4273, 0.6441, 0.6737], ["O", 0.6745, 0.8775, 0.8786], ["O", 0.1058, 0.1341, 0.4596], ["O", 0.4184, 0.452, 0.7531], ["O", 0.3628, 0.6468, 0.958], ["O", 0.7248, 0.2826, 0.7205], ["O", 0.0084, 0.4286, 0.9497], ["Al", 0.2275, 0.2728, 0.8773], ["O", 0.6187, 0.1427, 0.9787], ["O", 0.1306, 0.1287, 0.9833], ["B", 0.6388, 0.8908, 0.916], ["O", 0.9692, 0.5565, 0.5683], ["O", 0.7426, 0.251, 0.8203], ["O", 0.5091, 0.1385, 0.9173], ["O", 0.3865, 0.9393, 0.8317], ["O", 0.5489, 0.5823, 0.7845], ["O", 0.1656, 0.6823, 0.5472], ["B", 0.6755, 0.7007, 0.9463], ["Al", 0.2362, 0.671, 0.9333], ["O", 0.4606, 0.3955, 0.5518], ["B", 0.6523, 0.3313, 0.6318], ["B", 0.1562, 0.3152, 0.7504], ["O", 0.2284, 0.6496, 0.749], ["B", 0.2067, 0.6384, 0.5058], ["O", 0.2758, 0.051, 0.9475], ["O", 0.2468, 0.3418, 0.5035], ["O", 0.9387, 0.1982, 0.8145], ["O", 0.626, 0.2162, 0.6348], ["O", 0.4226, 0.3909, 0.9051], ["Al", 0.2894, 0.4847, 0.634], ["B", 0.4605, 0.9087, 0.8009], ["O", 0.89, 0.5196, 0.8824], ["B", 0.4624, 0.3791, 0.9421], ["O", 0.465, 0.8018, 0.7847], ["O", 0.3321, 0.9634, 0.6473], ["O", 0.8341, 0.4034, 0.4587], ["O", 0.7977, 0.2111, 0.5086], ["O", 0.8543, 0.1893, 0.5866], ["B", 0.0187, 0.1805, 0.8442], ["Al", 0.0643, 0.1313, 0.5096], ["O", 0.9306, 0.4853, 0.8104], ["O", 0.7678, 0.411, 0.9451], ["O", 0.5536, 0.7365, 0.8536], ["O", 0.7266, 0.3786, 0.6572], ["O", 0.1203, 0.6216, 0.4751], ["B", 0.2254, 0.6751, 0.7898], ["O", 0.8435, 0.6976, 0.6929], ["O", 0.4153, 0.4226, 0.6198], ["O", 0.023, 0.2684, 0.5292], ["B", 0.894, 0.5225, 0.5411], ["O", 0.1876, 0.3647, 0.5906], ["O", 0.6082, 0.7987, 0.9405], ["O", 0.619, 0.402, 0.5033], ["Al", 0.8816, 0.9083, 0.5195], ["O", 0.6217, 0.442, 0.742], ["O", 0.9405, 0.8109, 0.5551], ["Al", 0.7482, 0.4807, 0.4936], ["O", 0.6319, 0.1038, 0.4774], ["O", 0.2779, 0.7365, 0.4921], ["B", 0.3691, 0.1762, 0.681], ["O", 0.5768, 0.376, 0.9514], ["O", 0.4253, 0.4245, 0.4851], ["B", 0.049, 0.5369, 0.9546], ["O", 0.6255, 0.6332, 0.9753], ["O", 0.1544, 0.7952, 0.943], ["B", 0.928, 0.1461, 0.9148], ["Al", 0.8951, 0.39, 0.9159], ["Al", 0.4034, 0.2835, 0.7519], ["O", 0.3267, 0.6346, 0.8102], ["O", 0.7549, 0.7093, 0.8498], ["O", 0.6469, 0.8156, 0.7233], ["Al", 0.2559, 0.158, 0.8072], ["B", 0.5328, 0.4927, 0.7611], ["O", 0.553, 0.2608, 0.7579], ["O", 0.3755, 0.9032, 0.9765], ["O", 0.6463, 0.9928, 0.9371], ["B", 0.2525, 0.0489, 0.5506], ["O", 0.9867, 0.0101, 0.5089], ["Al", 0.0279, 0.6883, 0.5705], ["O", 0.401, 0.1516, 0.7859], ["O", 0.8803, 0.0577, 0.9367], ["O", 0.5416, 0.1283, 0.8379], ["B", 0.6324, 0.3254, 0.7399], ["Al", 0.0134, 0.246, 0.6851], ["O", 0.6501, 0.8348, 0.4957], ["B", 0.9711, 0.8535, 0.596], ["Al", 0.4805, 0.7765, 0.5991], ["Al", 0.4746, 0.6584, 0.8198], ["O", 0.4581, 0.6641, 0.714], ["O", 0.9777, 0.6245, 0.9545], ["O", 0.3401, 0.564, 0.6767], ["B", 0.647, 0.9234, 0.624], ["O", 0.3188, 0.0422, 0.5832], ["O", 0.3355, 0.7707, 0.5728], ["B", 0.1989, 0.1417, 0.9498], ["O", 0.232, 0.4094, 0.8617], ["O", 0.6066, 0.3923, 0.6007], ["O", 0.1256, 0.2176, 0.8415], ["B", 0.3596, 0.9645, 0.9415], ["O", 0.9524, 0.1056, 0.6853], ["O", 0.5513, 0.7475, 0.5528], ["Al", 0.1156, 0.7225, 0.8509], ["O", 0.4698, 0.6879, 0.64], ["O", 0.2558, 0.6032, 0.6042], ["O", 0.7749, 0.6815, 0.9295], ["O", 0.186, 0.1445, 0.5425], ["Al", 0.044, 0.5244, 0.7795], ["O", 0.1689, 0.8703, 0.8753], ["O", 0.8987, 0.3348, 0.69], ["Al", 0.2349, 0.9154, 0.8276], ["Al", 0.2748, 0.5423, 0.8498], ["Al", 0.4337, 0.0736, 0.8748], ["B", 0.9053, 0.0161, 0.6956], ["B", 0.2569, 0.6824, 0.5777], ["B", 0.909, 0.6526, 0.7181], ["B", 0.6366, 0.139, 0.6051], ["Al", 0.327, 0.8433, 0.5246], ["O", 0.1645, 0.5561, 0.9592], ["B", 0.467, 0.434, 0.8683], ["O", 0.0726, 0.2536, 0.6365], ["O", 0.8681, 0.5809, 0.5056], ["O", 0.6116, 0.1468, 0.5658], ["O", 0.8737, 0.8595, 0.4698], ["Al", 0.3402, 0.5693, 0.7312], ["O", 0.3226, 0.1666, 0.8599], ["B", 0.5607, 0.8146, 0.5204]]}, "definitions": "The barrier for holes is the channel's valence edge less the insulator's, and that for electrons is the insulator's conduction edge less the channel's. By our own rule, the glass's valence edge passes over one filled level for every 20 anions, which in oxides usually puts it 0.2 to 0.7 eV under the highest, and with nitrogen can put it further. Its conduction edge passes over up to as many empty levels that are spread over fewer than ten atoms.", "run_times": ["r²SCAN and HSE06 on the channel's crystal in our DFT code (8 atoms): 28 s on 16 vCPUs (AMD EPYC).", "melt, quench and vibrations of the glass with PET-MAD, 6 runs (125 atoms): 2,730 to 4,845 s each on 4 vCPUs (AMD EPYC).", "r²SCAN relaxation of the glass in our DFT code, 6 runs (125 atoms): 120 to 436 s each on 16 vCPUs (AMD EPYC, Intel Xeon).", "levels of the glass in our DFT code, once with HSE06 and twice with dielectric-dependent PBE0, 6 runs (125 atoms): 251 to 324 s each on 16 vCPUs (AMD EPYC, Intel Xeon).", "melt and quench of the insulator on the channel with PET-MAD, 10 runs (275 atoms): 1,328 to 2,486 s each on 16 vCPUs (AMD EPYC).", "r²SCAN relaxation of the stack in our DFT code, 10 runs (275 atoms): 223 to 358 s each on 16 vCPUs (AMD EPYC, Intel Xeon)."]}